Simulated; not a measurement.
{"formula": "Dy", "space_group": "R-3m", "property": "electric field gradients and quadrupole couplings", "method": {"name": "r²SCAN", "program": "our DFT code", "known_error": "In our tests on 74 crystals, none a known magnet or with a U, 83 quadrupole couplings lay typically 10% from the measured ones, but small ones can be far off, and in four salts with nearly degenerate d orbitals Fe's Mössbauer splittings were mostly 1.6 to 3 times too large."}, "notes": ["The gradients are those of the magnetic state, whose order, uneven filling of the orbitals or slight distortion can give a site a gradient or an asymmetry that the structure's symmetry forbids.", "In our tests on five metals of lanthanides with 4f in the core, each relaxed in both codes, our DFT code's and VASP's gradients at atoms other than the lanthanide and Pt differed by up to a quarter, and small ones and their asymmetries by more.", "The remaining notes are on the crystal's structure and ground state.", "Dy is calculated as trivalent, with its 4f electrons held in the core, so their moment and levels are left out. Its PAW file is pslibrary's, regenerated with an added f projector that was set by agreement with VASP.", "r²SCAN can give a metal moments that are too large, or that the real one lacks, and can choose the wrong order."], "structure": {"cell": {"a": 3.588, "c": 25.791}, "sites": [["Dy", "3a", 0, 0, 0], ["Dy", "6c", 0, 0, 0.2224]], "relaxed_in": "r²SCAN", "starting_structure": "a calculated one from the Materials Project"}, "values": {"sites": null}, "ground_state": {"method": "r²SCAN", "program": "our DFT code", "energy_above_hull_meV_per_atom": 0, "magnetic_order_without_4f_moments": "antiferromagnetic"}, "notes_on_the_results": {"notes": ["The gradients are for atoms at rest. Vzz is the tensor's principal value of largest size, in 10²¹ V/m², and η its asymmetry. A site's number counts its element's sites in the structure's order.", "At Dy1, Vzz = +5.27 along c and η = 0.", "At Dy2, Vzz = +3.22 along c and η = 0.", "Nothing at Dy counts as a value, since the 4f electrons are frozen as a round shell, which leaves out their own gradient."]}, "run_times": {"this_property": ["Our DFT code, r²SCAN single point with electric field gradients, 2 runs (3 atoms, spin-polarised): 80 s (5,488 k-points) and 1.8 min (12,250 k-points) on 16 vCPUs (AMD EPYC)."]}}